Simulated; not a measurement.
{"formula": "Ti3O5(OH)2", "space_group": "C2/m", "property": "Seebeck coefficient against doping and temperature", "of": {"carriers": "electrons"}, "method": {"name": "Boltzmann equation at a constant relaxation time, on HSE06's bands with spin–orbit coupling, as our own script fitted them to its levels and r²SCAN's", "program": "The DFT code and BoltzTraP2 26.3.1", "known_error": "In our only tests with gaps over 1 eV in r²SCAN, on three oxides and TiCoSb, whose gaps reach 2.2 eV, it fell short of all 14 measured coefficients, typically by a third. Our checks add no k-points between the lines that a note describes, so a value can occasionally be off by several times what they show, above all where many bands cross near an edge, as in a supercell."}, "notes": ["Each mass is that of one parabolic band with as many electrons and the same conductivity or Seebeck coefficient.", "While one sign of carrier conducts, the coefficient depends on how the relaxation time changes with energy, and not on its length. The second set of values has scattering in proportion to the density of states, which in doped crystals missed measurements by more, nearly always falling short, and sometimes had the wrong sign.", "The highest power factor is sought among the dopings of 10¹⁷ to 10²¹ per cm³ that give the coefficient the carriers' own sign, and leave the Fermi level within 0.5 eV of the gap.", "Doping only moves the Fermi level in the static crystal's bands, which is crude at 10²¹ per cm³. Phonon drag and polarons are left out, and whether the crystal can be so doped or so heated isn't calculated.", "The remaining notes are on the crystal's structure and ground state.", "In a wide-gap oxide of Ti, V, Nb, Ta, Mo or W, the gap in r²SCAN+rVV10 is typically 0 to 15% below the measured edge of absorption, by our tests."], "caution": "Some of these results are doubtful; see the notes after them.", "values": {"net_doping_per_cm3": [1e+18, 1e+19, 1e+20, 1e+21], "seebeck_coefficient_microvolt_per_K": {"300 K": [-683, -484, -284, -81], "600 K": [-733, -535, -336, -140], "900 K": [-771, -573, -375, -179]}, "seebeck_coefficient_with_scattering_by_density_of_states_microvolt_per_K": {"300 K": [-707, -508, -307, -70], "600 K": [-719, -521, -320, -104], "900 K": [-740, -542, -343, -137]}, "seebeck_coefficient_by_axis_microvolt_per_K": {"best conducting": {"300 K": [-683, -485, -285, -80], "600 K": [-732, -533, -334, -137], "900 K": [-767, -569, -370, -174]}, "second": {"300 K": [null, null, null, null], "600 K": [null, null, null, null], "900 K": [-927, -728, -530, -329]}, "third": {"300 K": [null, null, null, null], "600 K": [null, null, null, null], "900 K": [null, null, null, null]}}, "conductivity_over_relaxation_time_1e18_per_ohm_m_s": {"300 K": [0.0095, 0.094, 0.94, 9.0], "600 K": [0.0085, 0.085, 0.85, 7.8], "900 K": [0.0067, 0.067, 0.66, 6.0]}, "conductivity_over_relaxation_time_by_axis_1e18_per_ohm_m_s": {"best conducting": {"300 K": [0.028, 0.28, 2.8, 27], "600 K": [0.025, 0.25, 2.5, 23], "900 K": [0.02, 0.2, 1.9, 17]}, "second": {"300 K": [null, null, null, null], "600 K": [null, null, null, null], "900 K": [0.00041, 0.0041, 0.042, 0.48]}, "third": {"300 K": [null, null, null, null], "600 K": [null, null, null, null], "900 K": [null, null, null, null]}}, "fermi_level_above_the_conduction_band_bottom_eV": {"300 K": [-0.16, -0.1, -0.04, 0.06], "600 K": [-0.35, -0.23, -0.11, 0.04], "900 K": [-0.56, -0.39, -0.2, -0.01]}, "conductivity_mass_in_electron_masses": {"300 K": [3.0, 3.0, 3.0, 3.1], "600 K": [3.3, 3.3, 3.3, 3.6], "900 K": [4.2, 4.2, 4.2, 4.7]}, "seebeck_mass_in_electron_masses": {"300 K": [4.3, 4.3, 4.2, 2.8], "600 K": [3.2, 3.2, 3.1, 2.8], "900 K": [2.9, 2.9, 2.8, 2.7]}, "highest_power_factor_over_relaxation_time_1e10_W_per_m_K2_s": {"300 K": 9.8, "600 K": 16, "900 K": 19}, "doping_at_that_power_factor_per_cm3": {"300 K": 3e+20, "600 K": 6e+20, "900 K": 9e+20}, "seebeck_coefficient_at_that_power_factor_microvolt_per_K": {"300 K": -182, "600 K": -181, "900 K": -185}, "gap_of_these_bands_eV": 4.78}, "structure": {"cell": {"a": 15.793, "b": 3.724, "c": 9.412, "beta": 98.29}, "sites": [["Ti", "4i", 0.1229, 0, 0.349], ["Ti", "4i", 0.1736, 0, 0.0172], ["Ti", "4i", 0.2286, 0, 0.7162], ["O", "4i", 0.0131, 0, 0.3581], ["O", "4i", 0.0779, 0, 0.1165], ["O", "4i", 0.133, 0, 0.8322], ["O", "4i", 0.1695, 0, 0.545], ["O", "4i", 0.2393, 0, 0.244], ["O", "4i", 0.2936, 0, 0.9545], ["O", "4i", 0.3467, 0, 0.6699], ["H", "4i", 0.0163, 0, 0.104], ["H", "4i", 0.044, 0, 0.6983]], "relaxed_in": "r²SCAN+rVV10", "starting_structure": "a calculated one from the Materials Project"}, "ground_state": {"method": "r²SCAN+rVV10", "program": "dft", "energy_above_hull_meV_per_atom": 89, "magnetic_order": "none"}, "notes_on_the_results": {"notes": ["The bands are r²SCAN's, corrected by a fit to HSE06's own levels at 36 k-points. Near the edges the fit misses a point that is left out of it by about 3 meV, on average.", "The bands have a gap of 4.78 eV, against a gap of 3.55 eV in r²SCAN with spin–orbit coupling.", "Within 0.3 eV of their bottom, the conduction bands have minima at the zone-boundary point k = (1, 0, 0) (one valley), at Γ (one valley, 0.12 eV higher), at a point near k = (0.99, 0.4, −0.5) (2 valleys, 0.24 eV higher) and at a point near k = (0.01, 0.38, −0.5) (2 valleys, 0.28 eV higher). Here k is in the reciprocal axes of the conventional cell. Valleys with a barrier of under 15 meV between them count as one. Where two bands cross, the interpolation can make the crossing look like a valley.", "The sums count the calculated bands' states within 1.2 eV of the band edges, with BoltzTraP2's limit on the Fermi function's argument (fd._FD_XMAX) set to 60. For the second set, our script finds the mean squared velocity at each energy in bins of 0.005 meV, on up to eight randomly shifted k-meshes.", "BoltzTraP2 interpolated the bands from 315 k-points that symmetry leaves distinct, and misses further points near the edges by about 2 meV. The crystal's lattice planes lie up to 9.3 Å apart, so each k-point near a band edge was put on a line of 12 across the zone, at right angles to those planes. As a check, the sums were repeated with lines of half as many, and with a Fourier series that is smoother from one line to the next, each time with other random shifts. That changes the given tables of Seebeck coefficients and conductivities by 2% or less, with a coefficient's size taken as at least 86 μV/K and at most 500. The values along an axis are null wherever it conducts under 2% as well as the best, since the fit's errors of a few meV can exceed the bands' own dispersion along it.", "The values without an axis are for grains of all orientations side by side. In so low a symmetry the axes are the conductivity's principal ones, which are found anew at each doping and temperature. It can conduct under 5% as well along the second and along the third as it does at best, so the coefficient there is of little use.", "The remaining notes are on the crystal's structure and ground state.", "Another structure of this formula, one from the Materials Project in space group Cm, lies 38 meV per atom below the crystal."]}, "run_times": {"this_property": ["r²SCAN single point (24 atoms, 36 k-points): 11 s on 4 vCPUs (AMD EPYC).", "r²SCAN single point (24 atoms, 144 k-points): 12 s on 16 vCPUs (AMD EPYC).", "r²SCAN single point with band energies, 2 runs (24 atoms, 36 k-points): 9 s (bands at 46 k-points) and 11 s (bands at 89 k-points) on 16 vCPUs (AMD EPYC).", "r²SCAN single point with band energies (24 atoms, 36 k-points, bands at 15 k-points): 11 s on 4 vCPUs (AMD EPYC).", "r²SCAN+SOC single point with band energies, 5 runs (24 atoms, 36 k-points): from 11 s (bands at 6 k-points) to 47 s (bands at 50 k-points) on 16 vCPUs, summing to 2.9 min.", "Gaussian-process model of a hybrid's correction to the bands, 3 runs: 1 to 2 s each on 4 vCPUs (AMD EPYC), summing to 4 s.", "HSE06+SOC single point with band energies, 3 runs (24 atoms, 15 k-points, light settings): from 59 s to 2.8 min (both of those: bands at 9 k-points) on 16 vCPUs, summing to 5.0 min.", "r²SCAN+SOC single point with band energies, 3 runs (24 atoms, 36 k-points, bands at 70 k-points): 84 s to 1.9 min each on 16 vCPUs (Intel Xeon), summing to 4.7 min.", "BoltzTraP2, band interpolation and Boltzmann transport, 3 runs (24 atoms, 23 bands): from 26 s to 32 s (both of those: 315 irreducible k-points) on 4 vCPUs (AMD EPYC), summing to 89 s.", "BoltzTraP2, band interpolation and search for valleys (24 atoms, 23 bands, 111 irreducible k-points): 3 s on 4 vCPUs (AMD EPYC).", "Together these used 3.6 vCPU-hours."]}}